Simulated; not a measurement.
{"formula": "KMnS2", "space_group": "C2/c", "property": "refractive index and optical absorption", "method": {"name": "r²SCAN by independent particles, moved to HSE06's gap, without excitons, local fields, phonons or spin–orbit coupling", "program": "dft", "known_error": "We have no test on magnets, and in our tests on 54 other crystals with direct gaps over 1.2 eV, it missed the refractive index measured below the gap by 3% on average."}, "notes": ["The onsets share the error of HSE06's gap. In our tests on 44 magnetic insulators of 3d metals, HSE06 missed the measured gap, mostly an edge of absorption, by 0.7 eV on average, and was usually too wide.", "The remaining notes are on the crystal's structure and ground state.", "r²SCAN can choose the wrong magnetic order, or give one to a crystal that really has none."], "caution": "Some of these results are doubtful; see the notes after them.", "values": {"refractive_index_at_long_wavelengths": 2.21, "electronic_permittivity": 4.88, "refractive_index_at_589_nm": 1.99, "refractive_index_at_589_nm_by_polarisation": {"at 30° from c": 1.66, "along b": 1.96, "at 59° from a": 2.38}, "birefringence_at_long_wavelengths": 0.539, "birefringence_at_589_nm": 0.723, "abbe_number": null, "onset_of_direct_absorption_at_1_per_μm_eV": 1.56, "onset_above_band_gap_eV": 0.04, "onset_of_direct_absorption_at_10_per_μm_eV": 1.98, "direct_absorption_at_589_nm_per_μm": 11, "efficiency_of_an_ideal_solar_cell_0.5_μm_thick_by_direct_absorption_percent": 28.9}, "structure": {"cell": {"a": 8.237, "b": 10.07, "c": 5.961, "beta": 119.34}, "sites": [["K", "4e", 0, 0.1449, 0.25], ["Mn", "4e", 0, 0.514, 0.25], ["S", "8f", 0.2027, 0.4125, 0.1507]], "relaxed_in": "r²SCAN", "starting_structure": "a calculated one, made by putting other elements into a structure from the Materials Project or the Crystallography Open Database and relaxing it with the learned potential PET-OMat"}, "ground_state": {"method": "r²SCAN", "program": "dft", "energy_above_hull_meV_per_atom": 41, "magnetic_order": "antiferromagnetic"}, "notes_on_the_results": {"notes": ["Every transition is moved up by 0.80 eV, which makes the least direct gap 1.52 eV, as in HSE06. That is also its band gap.", "The transition across r²SCAN's least direct gap, at Γ, is weak: its Kane energy 2|p|²/m is 0.07 eV, as a mean over polarisations. The first transition at that point whose mean Kane energy is 1 eV or more lies 1.57 eV higher.", "Some polarisation reaches 1 per μm at 1.52 eV, and at 1.84 eV all of them do, a spread of 0.32 eV. The first polarisation lies at 12° from a and the last at 42° from c, 90° apart.", "Up to 9 eV, the mean ε₂, smoothed by 0.1 eV, has 6 peaks, of which the lowest in energy and the most prominent are 2.4 at 2.0 eV, 5.1 at 3.4 eV, 4.5 at 4.6 eV and 3.4 at 5.8 eV.", "Light of 589 nm lies above the direct gap, so the index there is the real part of a complex one, which we haven't tested and which can change fast with the wavelength. The mean index doesn't rise from 656 nm to 486, where it is 2.55 and 2.40, so it has no Abbe number.", "Sunlight (AM1.5G) offers 28.4 mA/cm² above the band gap of 1.52 eV, of which a film 500 nm thick on a mirror, with no reflection at its front, absorbs 25.8. With only the radiative loss of a perfect absorber with that gap, a film's efficiency would be 28.9%. That is as uncertain as the absorption near the edge.", "The shift exceeds the gap that it corrects, so the strength of the absorption near the edge is uncertain. Where that absorption is strong, the index is uncertain too, even at long wavelengths. In a magnet one shift for all transitions is crude, and those within an ion's own shell, which colour many such crystals, are missing.", "The remaining notes are on the crystal's structure and ground state.", "The crystal's relaxation moved far from the starting structure.", "Without a U, the gap in r²SCAN of a compound with moments on an open d shell can be several times too narrow."]}, "run_times": {"this_property": ["HSE06 single point with band energies (8 atoms, 36 k-points, bands at 4 k-points, spin-polarised): 32 s on 16 vCPUs (Intel Xeon).", "r²SCAN single point with independent-particle optics (8 atoms, 180 k-points, 86 bands, k·p interpolation between the k-points, spin-polarised): 73 s on 16 vCPUs (Intel Xeon).", "r²SCAN single point with independent-particle optics (8 atoms, 180 k-points, 1 k-point for the optics, 23 empty bands, spin-polarised): 21 s on 16 vCPUs (AMD EPYC).", "Together these used 34 vCPU-minutes."]}}